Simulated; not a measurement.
{"formula": "CrMn2Rh9", "space_group": "P4/mmm", "property": "orbital make-up of the electronic states", "method": {"name": "r²SCAN, with Löwdin's projections of the states", "program": "our DFT code", "known_error": "In our tests on 61 crystals, our DFT code and VASP agreed within 0.05 eV on a centre and 1 point on a share nine times in ten, but another choice of orbitals often changes a share by 10 to 60% of itself, and typically moves a centre by 0.1 eV, or by 0.3 for an early metal's d and 0.7 for a metal's p."}, "notes": ["Our DFT code projects the states on free atoms' orbitals, made orthogonal by Löwdin's method, and our own script averages over energy, so counts and shares are approximate.", "A shell's centre is the mean energy of the middle 80% of its filled states, over all its element's atoms, and its marks are the means around their 10% and 90% points. Its count includes its share of the bonds, so a formally empty shell has one too.", "Energies are from the Fermi level, and states are counted down to −12 eV, or −17 for Cr 3d. A shell may have gaps between its marks, so its centre is a mean and needn't be a level. Weight in a distant band can pull a mark far out, and the centre too.", "Densities of states are of both spins, and are converged to about 5%, except beside narrow peaks and in dips. Those at the Fermi level are averaged over about 0.1 eV, so beside a steep edge they take in its tail.", "The rest of the states lies in shells that aren't named, such as most elements' outer s, or in no orbital, as between the atoms. Most metals' empty p shells aren't projected on, so their neighbours' counts and shares take in part of that weight.", "The remaining notes are on the crystal's structure and ground state.", "r²SCAN puts the magnetic metals Cr, Fe and Co too low in energy beside many of their compounds, so one that has been made can seem unstable, most of all where that element is among its competing phases.", "r²SCAN can give a metal moments that are too large, or that the real one lacks, and can choose the wrong order."], "caution": "The crystal's structure or ground state is in some doubt; see the notes after the results.", "structure": {"cell": {"a": 3.787, "c": 11.418}, "sites": [["Cr", "1a", 0, 0, 0], ["Mn", "2g", 0, 0, 0.3331], ["Rh", "1c", 0.5, 0.5, 0], ["Rh", "2e", 0, 0.5, 0.5], ["Rh", "2h", 0.5, 0.5, 0.3324], ["Rh", "4i", 0, 0.5, 0.1635]], "relaxed_in": "r²SCAN", "starting_structure": "a calculated one from the Alexandria database"}, "values": {"filled_shells": {"Cr 3d": {"electrons_per_atom": 4.9, "centre_eV": -2.33, "lower_mark_eV": -4.9, "upper_mark_eV": -0.5}, "Mn 3d": {"electrons_per_atom": 5.5, "centre_eV": -2.8, "lower_mark_eV": -4.9, "upper_mark_eV": -0.8}, "Rh 4d": {"electrons_per_atom": 8.2, "centre_eV": -2.9, "lower_mark_eV": -5.1, "upper_mark_eV": -0.7}}, "states_at_the_fermi_level_per_eV_per_atom": 0.91, "mean_states_per_eV_per_atom_in_ranges_from_the_fermi_level": {"−1.5 to 0 eV": 1.36, "−0.3 to 0 eV": 1.04, "0 to 0.3 eV": 0.9, "0 to 1.5 eV": 0.81}, "shares_at_the_fermi_level_percent": {"Rh 4d": 75, "Mn 3d": 8, "Cr 3d": 8, "the rest": 9}, "states_at_the_fermi_level_per_eV_per_atom_of_its_element": {"Cr 3d": 0.83, "Mn 3d": 0.44, "Rh 4d": 0.91}}, "ground_state": {"method": "r²SCAN", "program": "our DFT code", "energy_above_hull_meV_per_atom": 5, "magnetic_order": "ferrimagnetic", "kind_of_order_is_decided_in_this_method": false}, "notes_on_the_results": {"notes": ["Within 1.5 eV of the Fermi level the density of states, per eV and atom and averaged over about 0.1 eV, is highest (1.62) at −1.10 eV. Within 1.5 eV of the Fermi level it is lowest (0.31) at the upper end of that range.", "The remaining notes are on the crystal's structure and ground state.", "The magnetic order is undecided, since most of the net moment is that of Cr spins, alone or in chains or layers, on which the other spins' couplings largely cancel, and no order was obtained that differs only in that these alternate.", "In its magnetic order, a distortion shifts atoms by up to 0.03 Å, which is averaged out in the structure that is given."]}, "run_times": {"this_property": ["Our DFT code, r²SCAN single point with density of states (12 atoms, 243 k-points, 1,734-point k-mesh for the density of states, spin-polarised): 98 s on 16 vCPUs (AMD EPYC)."]}}